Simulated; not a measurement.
{"formula": "RbNiBr3", "space_group": "P6_3/mmc", "property": "effective masses", "method": {"name": "r²SCAN+U+rVV10 without spin–orbit coupling or phonons, as the bare bands' conductivity masses, averaged over each edge's carriers at 300 K", "program": "The DFT code and BoltzTraP2 26.3.1"}, "notes": ["A carrier's mass is the harmonic mean over directions.", "The distance to the next band is the least at one k-point, among the states within 0.1 eV of the edge.", "The masses are averaged over magnetic domains.", "The moments are held in their order, which a real crystal may have lost at 300 K. Another order, even of nearly the same energy, can halve or double a heavy mass.", "These masses can depend strongly on the U, and with the same U two codes differed by a quarter in one of our tests. Real carriers in such a crystal may hop as small polarons, which are left out.", "The remaining notes are on the crystal's structure and ground state.", "In our tests on five chlorides and bromides, the gap in r²SCAN with a U was up to 1.5 eV too narrow.", "r²SCAN+U+rVV10 can choose the wrong magnetic order, or give one to a crystal that really has none."], "caution": "Some of these results are doubtful; see the notes after them.", "values": {"electron_mass_mₑ": 6.2, "electron_masses_by_direction_mₑ": {"in the ab plane": 4.5, "along c": 21}, "electron_density_of_states_mass_mₑ": 11, "effective_density_of_conduction_states_at_300_K_per_cm3": 9.2e+20, "distance_to_the_next_conduction_band_of_its_spin_eV": 0.0, "hole_mass_mₑ": 2.4, "hole_masses_by_direction_mₑ": {"in the ab plane": 1.8, "along c": 6.4}, "hole_density_of_states_mass_mₑ": 7.3, "effective_density_of_valence_states_at_300_K_per_cm3": 4.9e+20, "distance_to_the_next_valence_band_of_its_spin_eV": 0.0}, "structure": {"cell": {"a": 7.283, "c": 6.185}, "sites": [["Rb", "2c", "1/3", "2/3", 0.25], ["Ni", "2a", 0, 0, 0], ["Br", "6h", 0.8385, 0.677, 0.25]], "relaxed_in": "r²SCAN+U+rVV10 (U = 2.4 eV on Ni)", "starting_structure": "a measured one from the Crystallography Open Database"}, "ground_state": {"method": "r²SCAN+U+rVV10", "program": "dft", "energy_above_hull_meV_per_atom": 0, "magnetic_order": "antiferromagnetic"}, "notes_on_the_results": {"notes": ["Two bands of one spin meet at the conduction bottom.", "The magnetic cell is twice as large as the crystal's primitive cell. That folds the bands, so the next band can be the same one, brought from another wavevector."], "on_the_method": {"known_error": "We have no test on magnets or on bands as narrow as its electrons', whose masses depend strongly on the functional and the U, and whose real carriers often hop as small polarons."}}, "run_times": {"this_property": ["r²SCAN+U+rVV10 single point with band energies, 7 runs (20 atoms, 108 k-points, spin-polarised): from 17 s (bands at 1 k-point) to 1.9 min (bands at 320 k-points) on 16 vCPUs (AMD EPYC), summing to 7.2 min.", "BoltzTraP2, band interpolation and Boltzmann transport (20 atoms, 28 bands, 530 irreducible k-points): 22 s on 4 vCPUs (AMD EPYC).", "Together these used 1.9 vCPU-hours."]}}